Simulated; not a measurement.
{"formula": "Bi2Mo2O9", "space_group": "P2_1/c", "property": "the optical frequencies, with the atoms that move in each", "method": {"name": "lattice dynamics at Γ, starting from the crystal as relaxed in r²SCAN", "program": "our DFT code", "run_in": "r²SCAN", "as_run": ["Our DFT code calculated the vibrations at Γ by perturbation theory in r²SCAN, for the relaxed crystal."], "in_general": "The harmonic frequencies at the zone centre of the primitive cell are calculated in the ground state's own method and magnetic order, for a metal or an insulator. They leave out the longitudinal shift, anharmonicity and the rest of the zone, so they can't show that a crystal is stable. Against 15 or more crystals' measurements, r²SCAN's and HSE06's highest frequency was typically 2 or 3% off, more if soft. Our DFT code gives the force constants, or VASP the forces on displaced atoms, from which our own scripts take them. The scripts impose the crystal's symmetry and the acoustic sum rule, and find the modes."}, "notes": ["Our DFT code calculated the vibrations at Γ by perturbation theory in r²SCAN, for the relaxed crystal."], "structure": {"cell": {"a": 11.875, "b": 10.834, "c": 16.846, "beta": 134.59}, "sites": [["Bi", "4e", 0.0036, 0.1232, 0.2438], ["Bi", "4e", 0.3394, 0.6219, 0.2527], ["Bi", "4e", 0.3455, 0.6231, 0.6038], ["Bi", "4e", 0.3571, 0.1205, 0.5998], ["Mo", "4e", 0.0042, 0.6259, 0.921], ["Mo", "4e", 0.0069, 0.6283, 0.5889], ["Mo", "4e", 0.3277, 0.6225, 0.9172], ["Mo", "4e", 0.3373, 0.1323, 0.9206], ["O", "4e", 0.0817, 0.2427, 0.6798], ["O", "4e", 0.0824, 0.5073, 0.8993], ["O", "4e", 0.0925, 0.0075, 0.9067], ["O", "4e", 0.0981, 0.7425, 0.6953], ["O", "4e", 0.1372, 0.2057, 0.0364], ["O", "4e", 0.1491, 0.0549, 0.5988], ["O", "4e", 0.157, 0.5645, 0.6014], ["O", "4e", 0.1687, 0.6876, 0.0577], ["O", "4e", 0.207, 0.5126, 0.8088], ["O", "4e", 0.2158, 0.2536, 0.8984], ["O", "4e", 0.2177, 0.743, 0.9086], ["O", "4e", 0.2246, 0.0122, 0.8218], ["O", "4e", 0.4297, 0.5451, 0.0437], ["O", "4e", 0.443, 0.067, 0.0559], ["O", "4e", 0.4541, 0.692, 0.9066], ["O", "4e", 0.4586, 0.1866, 0.9044], ["O", "4e", 0.4672, 0.7366, 0.7529], ["O", "4e", 0.4735, 0.0074, 0.7478]], "relaxed_in": "r²SCAN", "starting_structure": "a measured one from the Crystallography Open Database"}, "values": {"lowest_optical_vibration_at_Γ_in_cm⁻¹": 35, "highest_vibration_at_Γ_without_the_longitudinal_shift_in_cm⁻¹": 922}, "notes_on_the_results": {"notes": ["Optical vibrations at Γ in cm⁻¹, each with the element that has the largest share of its kinetic energy: 35 (81% Bi), 37 (94% Bi), 38 (74% Bi), 40 (68% Bi), 42 (93% Bi), 43 (59% Bi), 44 (82% Bi), 44 (84% Bi), 46 (84% Bi), 46 (75% Bi), 47 (81% Bi), 51 (64% Bi), 52 (64% Bi), 52 (81% Bi), 54 (69% Bi), 55 (46% Mo), 58 (48% Bi), 59 (43% Mo), 61 (62% Bi), 62 (80% Bi), 62 (71% Bi), 63 (49% Bi), 63 (71% Bi), 65 (60% Bi), 66 (51% Bi), 67 (62% Bi), 67 (79% Bi), 69 (63% Bi), 70 (51% Bi), 70 (48% Bi), 71 (50% Bi), 72 (43% Bi), 73 (61% Bi), 74 (46% Bi), 75 (66% Bi), 75 (45% Bi), 76 (45% Bi), 76 (54% Bi), 77 (41% Bi), 80 (55% Bi), 81 (41% Mo), 81 (56% Bi), 82 (48% Bi), 83 (69% Bi), 83 (64% Bi), 85 (40% Mo), 87 (48% Mo), 87 (53% Bi), 87 (43% Mo), 88 (40% Bi), 88 (37% Bi), 90 (55% Mo), 92 (49% Bi), 92 (34% Bi), 95 (38% Mo), 96 (50% Mo), 97 (34% O), 98 (46% Bi), 101 (36% Mo), 101 (37% Bi), 102 (35% Mo), 103 (37% Bi), 103 (64% O), 104 (43% O), 105 (38% Bi), 107 (37% O), 107 (49% Mo), 109 (45% Mo), 112 (48% Mo), 113 (38% Mo), 113 (44% O), 113 (44% Bi), 116 (42% Mo), 118 (41% Mo), 119 (42% Mo), 119 (51% Bi), 120 (36% O), 122 (48% Mo), 122 (43% O), 123 (42% O), 125 (55% Bi), 127 (47% O), 127 (48% O), 130 (46% Mo), 130 (49% Mo), 132 (53% Bi), 136 (41% O), 137 (48% O), 138 (39% O), 138 (49% O), 139 (43% O), 141 (59% O), 142 (42% Mo), 144 (64% O), 148 (63% O), 148 (51% Bi), 151 (76% O), 152 (61% O), 159 (81% O), 162 (77% O), 163 (90% O), 164 (82% O), 165 (68% O), 168 (75% O), 168 (88% O), 171 (79% O), 173 (82% O), 174 (74% O), 175 (79% O), 175 (86% O), 176 (88% O), 178 (80% O), 179 (82% O), 182 (74% O), 182 (85% O), 183 (83% O), 183 (89% O), 189 (90% O), 191 (84% O), 193 (82% O), 194 (94% O), 195 (80% O), 198 (85% O), 198 (87% O), 199 (80% O), 200 (86% O), 201 (91% O), 203 (87% O), 208 (92% O), 210 (92% O), 211 (88% O), 214 (82% O), 215 (89% O), 219 (90% O), 219 (87% O), 222 (92% O), 223 (85% O), 226 (83% O), 234 (91% O), 234 (86% O), 241 (90% O), 242 (84% O), 244 (86% O), 244 (91% O), 251 (87% O), 254 (91% O), 260 (91% O), 261 (88% O), 263 (89% O), 263 (93% O), 264 (87% O), 265 (90% O), 268 (91% O), 270 (89% O), 281 (83% O), 282 (91% O), 283 (96% O), 287 (95% O), 287 (93% O), 290 (95% O), 291 (84% O), 296 (93% O), 297 (89% O), 298 (89% O), 298 (98% O), 300 (89% O), 301 (98% O), 302 (98% O), 303 (94% O), 306 (87% O), 307 (94% O), 309 (85% O), 311 (96% O), 315 (94% O), 315 (95% O), 316 (95% O), 320 (95% O), 320 (99% O), 321 (92% O), 327 (97% O), 327 (94% O), 329 (92% O), 330 (96% O), 332 (96% O), 336 (93% O), 338 (97% O), 339 (95% O), 340 (97% O), 341 (98% O), 342 (97% O), 346 (98% O), 346 (95% O), 349 (95% O), 350 (97% O), 354 (97% O), 357 (96% O), 358 (95% O), 360 (92% O), 361 (93% O), 362 (95% O), 363 (95% O), 363 (92% O), 365 (96% O), 367 (96% O), 367 (94% O), 368 (94% O), 369 (96% O), 371 (94% O), 372 (94% O), 375 (93% O), 376 (95% O), 377 (94% O), 377 (94% O), 380 (95% O), 382 (95% O), 383 (96% O), 384 (96% O), 385 (92% O), 387 (87% O), 387 (92% O), 387 (98% O), 388 (92% O), 393 (98% O), 393 (90% O), 395 (89% O), 395 (88% O), 397 (92% O), 397 (94% O), 404 (90% O), 418 (99% O), 420 (98% O), 422 (98% O), 423 (98% O), 440 (98% O), 442 (97% O), 462 (92% O), 462 (92% O), 465 (93% O), 502 (94% O), 506 (95% O), 522 (95% O), 578 (98% O), 580 (98% O), 600 (97% O), 601 (97% O), 707 (78% O), 708 (77% O), 715 (77% O), 720 (78% O), 723 (76% O), 728 (76% O), 728 (77% O), 733 (78% O), 734 (79% O), 735 (79% O), 736 (78% O), 740 (78% O), 746 (78% O), 754 (78% O), 755 (77% O), 757 (79% O), 758 (76% O), 759 (76% O), 761 (79% O), 762 (78% O), 763 (78% O), 763 (78% O), 770 (79% O), 770 (78% O), 771 (77% O), 777 (78% O), 780 (80% O), 780 (80% O), 781 (79% O), 785 (78% O), 795 (79% O), 797 (79% O), 798 (79% O), 800 (79% O), 808 (79% O), 809 (81% O), 810 (80% O), 821 (80% O), 824 (82% O), 828 (81% O), 835 (84% O), 843 (84% O), 852 (85% O), 859 (84% O), 869 (90% O), 879 (93% O), 888 (90% O), 889 (93% O), 893 (99% O), 894 (98% O), 894 (99% O), 896 (93% O), 898 (98% O), 899 (97% O), 901 (97% O), 902 (94% O), 903 (97% O), 906 (94% O), 907 (95% O), 916 (93% O), 917 (92% O), 918 (90% O), 920 (90% O), 922 (85% O). In a polar crystal these are the transverse frequencies.", "Each element's frequency in cm⁻¹, if one of its atoms moved in every primitive cell, all in step, with the other atoms held, as a root mean square over sites and directions: Bi 113, Mo 395 and O 484. The root mean square of all the frequencies at Γ, with the three acoustic ones as zero, is 434 cm⁻¹."]}, "run_times": {"this_calculation": ["Our DFT code, r²SCAN DFPT Γ-point phonons with their ground state (104 atoms, 8 k-points): 60 min on 16 vCPUs (AMD EPYC)."]}}